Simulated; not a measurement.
{"formula": "Na2TlBiSe4", "space_group": "P2/m", "property": "refractive index and optical absorption", "method": {"name": "r²SCAN with spin–orbit coupling, by independent particles, with the shift that would give HSE06's gap without the coupling, and without excitons, local fields or phonons", "program": "dft", "known_error": "In our tests it missed 15 measured gaps of compounds of Tl, Pb or Bi by 0.4 eV on average, mostly too low, and eight refractive indices were 4% too high."}, "notes": ["Each transition is smeared by 0.1 eV, which limits how well an onset is placed.", "The remaining notes are on the crystal's structure and ground state.", "Without spin–orbit coupling, the gap in r²SCAN+rVV10 of a compound of Pb, Bi or Po can be far wider than the real one, as it is in PbTe and Bi₂Te₃."], "caution": "Some of these results are doubtful; see the notes after them.", "values": {"refractive_index_at_long_wavelengths": 3.28, "electronic_permittivity": 10.7, "refractive_index_at_589_nm": 3.61, "refractive_index_at_589_nm_by_polarisation": {"perpendicular to the ab plane": 3.38, "along a": 3.63, "along b": 3.81}, "birefringence_at_long_wavelengths": 0.306, "birefringence_at_589_nm": 0.433, "abbe_number": null, "onset_of_direct_absorption_at_1_per_μm_eV": 1.13, "onset_above_band_gap_eV": 0.74, "onset_of_direct_absorption_at_10_per_μm_eV": 1.64, "direct_absorption_at_589_nm_per_μm": 10, "efficiency_of_an_ideal_solar_cell_0.5_μm_thick_by_direct_absorption_percent": 5.6}, "structure": {"cell": {"a": 7.125, "b": 4.125, "c": 7.387, "beta": 108.91}, "sites": [["Na", "1a", 0, 0, 0], ["Na", "1e", 0.5, 0.5, 0], ["Tl", "1f", 0, 0.5, 0.5], ["Bi", "1g", 0.5, 0, 0.5], ["Se", "2m", 0.2365, 0, 0.7334], ["Se", "2n", 0.2488, 0.5, 0.258]], "relaxed_in": "r²SCAN+rVV10", "starting_structure": "a calculated one from the Alexandria database"}, "ground_state": {"method": "r²SCAN+rVV10", "program": "dft", "energy_above_hull_meV_per_atom": 19, "magnetic_order": "none"}, "notes_on_the_results": {"notes": ["Every transition is moved up by 0.29 eV, which without the coupling would make the least direct gap 0.87 eV, as in HSE06. The coupling narrows r²SCAN's least direct gap by 0.06 eV, to 0.52 eV, which the shift makes 0.82 eV. It narrows r²SCAN's band gap by 0.01 eV, and the same change turns the 0.40 eV in HSE06 into 0.39 eV.", "Direct absorption that is under 1 per μm, but can still matter in a thick piece, begins at the least direct gap of 0.82 eV. The absorption at 589 nm is rough: near that height above the edge, a sum on this k-mesh without the coupling is up to 30% off the converged absorption. The absorption that is given below without the coupling is the converged one.", "Some polarisation reaches 1 per μm at 1.08 eV, and at 1.26 eV all of them do, a spread of 0.19 eV. The first polarisation lies at 5° from a and the last perpendicular to the ab plane, 84° apart.", "Up to 8 eV, the mean ε₂, smoothed by 0.1 eV, has peaks of 7.3 at 1.8 eV, 15 at 3.1 eV and 9.9 at 4.6 eV.", "Light of 589 nm lies above the direct gap, so the index there is the real part of a complex one, which we haven't tested and which can change fast with the wavelength. The mean index rises by 1.1074 from 656 to 486 nm, for an Abbe number of 2.4, which doesn't count, since the crystal absorbs at or near those wavelengths.", "Sunlight (AM1.5G) offers 67.0 mA/cm² above the band gap of 0.39 eV, of which a film 500 nm thick on a mirror, with no reflection at its front, absorbs 43.4 by direct transitions. With only the radiative loss of a perfect absorber with that gap, a film's efficiency would be 5.6%. With so indirect a gap a real film also absorbs with a phonon's help, as silicon does, and could be far more efficient.", "Without the coupling, by the same functional and shift, absorption would reach 1 per μm at 1.26 eV, which is 0.86 eV above its band gap of 0.40 eV; the spread between polarisations would be 0.12 eV; at 589 nm the absorption would be 9.7 per μm and the index 3.23; a film's efficiency would be 5.3%.", "The onsets share the error of HSE06's gap. In our tests on 27 semiconductors to which it gave under 1 eV, HSE06 missed the measured gap by 0.2 eV on average."]}, "run_times": {"this_property": ["r²SCAN single point, 2 runs (8 atoms): 8 s (50 k-points) and 20 s (200 k-points) on 4 vCPUs (Intel Xeon).", "r²SCAN single point with band energies (8 atoms, 120 k-points, bands at 193 k-points): 15 s on 16 vCPUs (Intel Xeon).", "r²SCAN single point with band energies, 2 runs (8 atoms, 120 k-points): 17 s (bands at 15 k-points) and 23 s (bands at 55 k-points) on 4 vCPUs (Intel Xeon).", "HSE06 single point with band energies, 2 runs (8 atoms, 80 k-points): 33 s (bands at 5 k-points) and 46 s (bands at 7 k-points) on 16 vCPUs (Intel Xeon).", "r²SCAN+SOC single point with band energies (8 atoms, 80 k-points, with a search for the band edges over many further k-points): 20 s on 16 vCPUs (Intel Xeon).", "r²SCAN+SOC ground state and band symmetries (8 atoms, 96 k-points): 96 s on 16 vCPUs (Intel Xeon).", "r²SCAN+SOC single point with independent-particle optics (8 atoms, 252 k-points, 2,016-point k-mesh for the optics, 186 bands): 9.3 min on 16 vCPUs (Intel Xeon).", "r²SCAN single point with independent-particle optics (8 atoms, 252 k-points, 2,016-point k-mesh for the optics, 93 bands): 61 s on 16 vCPUs (Intel Xeon).", "r²SCAN single point with independent-particle optics (8 atoms, 168 k-points, 84-point k-mesh for the optics, 93 bands, k·p interpolation between the k-points): 76 s on 4 vCPUs (Intel Xeon).", "Together these used 3.9 vCPU-hours."]}}